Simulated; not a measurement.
{"formula": "Na6HgF8", "space_group": "Fm-3m", "property": "orbital make-up of the electronic states", "method": {"name": "r²SCAN, with Löwdin's projections of the states", "program": "our DFT code", "known_error": "In our tests on 61 crystals, our DFT code and VASP agreed within 0.05 eV on a centre and 1 point on a share nine times in ten, but another choice of orbitals often changes a share by 10 to 60% of itself, and typically moves a centre by 0.1 eV, or by 0.3 for an early metal's d and 0.7 for a metal's p."}, "notes": ["Our DFT code projects the states on free atoms' orbitals, made orthogonal by Löwdin's method, and our own script averages over energy, so counts and shares are approximate.", "A shell's centre is the mean energy of the middle 80% of its filled states, over all its element's atoms, and its marks are the means around their 10% and 90% points. Its count includes its share of the bonds, so a formally empty shell has one too.", "What a shell has below the lowest energy that is counted, as in the 2s bands of N, O and F, is left out, so its count can be short.", "Energies are from the valence-band top, and states are counted down to −12 eV, or −17 for Hg 5d. A shell may have gaps between its marks, so its centre is a mean and needn't be a level. Weight in a distant band can pull a mark far out, and the centre too.", "The shares of the highest filled and the lowest empty state are means over any states that are degenerate with them. Those within 0.3 eV can differ, since a flatter band nearby can outweigh that state.", "These states are calculated without spin–orbit coupling, which would split Hg 5d.", "The remaining notes are on the crystal's structure and ground state.", "The gap of a halide in r²SCAN is typically 25 to 35% too narrow, by our tests."], "caution": "Some of these results are doubtful; see the notes after them.", "structure": {"cell": {"a": 9.345}, "sites": [["Na", "24d", 0, 0.25, 0.25], ["Hg", "4a", 0, 0, 0], ["F", "8c", 0.25, 0.25, 0.25], ["F", "24e", 0.2437, 0, 0]], "relaxed_in": "r²SCAN", "starting_structure": "a calculated one, made by putting other elements into a structure from the Materials Project or the Crystallography Open Database and relaxing it with the learned potential PET-OMat"}, "values": {"filled_shells": {"Hg 5d": {"electrons_per_atom": 9.9, "centre_eV": -3.99, "lower_mark_eV": -4.9, "upper_mark_eV": -0.6}, "F 2p": {"electrons_per_atom": 5.8, "centre_eV": -2.01, "lower_mark_eV": -3.3, "upper_mark_eV": -1.2}}, "shares_within_0.3_eV_of_the_valence_band_top_percent": {"F 2p": 69, "Hg 5d": 30, "the rest": 1}, "shares_within_0.3_eV_of_the_conduction_band_bottom_percent": {"F 2p": 20, "the rest": 80}, "shares_of_the_highest_filled_state_percent": {"F 2p": 70, "Hg 5d": 30, "the rest": 1}, "shares_of_the_lowest_empty_state_percent": {"F 2p": 17, "the rest": 83}}, "ground_state": {"method": "r²SCAN", "program": "our DFT code", "energy_above_hull_meV_per_atom": 35, "magnetic_order": "none"}, "notes_on_the_results": {"notes": ["The rest of the states lies in shells that aren't named, such as most elements' outer s, or in no orbital, as between the atoms. At the conduction-band bottom it is so large that the named shells are a poor description. Most metals' empty p shells aren't projected on, so their neighbours' counts and shares take in part of that weight."]}, "run_times": {"this_property": ["Our DFT code, r²SCAN single point with density of states (15 atoms, 5×5×5 k-mesh, 11×11×11 k-mesh for the density of states): 9 s on 16 vCPUs (Intel Xeon)."]}}